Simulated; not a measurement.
{"formula": "RbCuMgF6", "space_group": "Imma", "property": "refractive index and optical absorption", "method": {"name": "r²SCAN by independent particles, moved to HSE06's gap, without excitons, local fields, phonons or spin–orbit coupling", "program": "dft", "known_error": "We have no test on magnets, and in our tests on 54 other crystals with direct gaps over 1.2 eV, it missed the refractive index measured below the gap by 3% on average."}, "notes": ["The onsets share the error of HSE06's gap. In our tests on 44 magnetic insulators of 3d metals, HSE06 missed the measured gap, mostly an edge of absorption, by 0.7 eV on average, and was usually too wide.", "Coordinates of k are in the reciprocal axes of the conventional cell.", "The remaining notes are on the crystal's structure and ground state.", "r²SCAN can choose the wrong magnetic order, or give one to a crystal that really has none."], "caution": "Some of these results are doubtful; see the notes after them.", "structure": {"cell": {"a": 7.114, "b": 7.166, "c": 10.128}, "sites": [["Rb", "4e", 0, 0.25, 0.6131], ["Cu", "4a", 0, 0, 0], ["Mg", "4c", 0.25, 0.25, 0.25], ["F", "4e", 0, 0.25, 0.3247], ["F", "4e", 0, 0.25, 0.94], ["F", "16j", 0.1897, 0.0454, 0.1237]], "relaxed_in": "r²SCAN", "starting_structure": "a calculated one from the Alexandria database"}, "values": {"refractive_index_at_long_wavelengths": 1.55, "electronic_permittivity": 2.42, "refractive_index_at_589_nm": 1.6, "refractive_index_at_589_nm_by_polarisation": {"along a": 1.58, "along b": 1.64, "along c": 1.57}, "birefringence_at_long_wavelengths": 0.055, "birefringence_at_589_nm": 0.077, "abbe_number": 16, "onset_of_direct_absorption_at_1_per_μm_eV": 3.69, "onset_above_band_gap_eV": 0.03, "onset_of_direct_absorption_at_10_per_μm_eV": 4.03, "direct_absorption_at_589_nm_per_μm": 0, "efficiency_of_an_ideal_solar_cell_0.5_μm_thick_by_direct_absorption_percent": 0.5}, "ground_state": {"method": "r²SCAN", "program": "dft", "energy_above_hull_meV_per_atom": 0, "magnetic_order": "antiferromagnetic"}, "notes_on_the_results": {"notes": ["Every transition is moved up by 1.92 eV, which makes the least direct gap 3.68 eV, as in HSE06. The band gap in HSE06 is 3.66 eV, and without phonons nothing is absorbed between the two.", "The transition across r²SCAN's least direct gap, at the zone-boundary point k = (0.5, 0.5, 0), is weak: its Kane energy 2|p|²/m is 0.02 eV, as a mean over polarisations (0.01 along a, 0.00 along b and 0.05 along c). No transition at that point up to 3.0 eV higher has a mean Kane energy of 1 eV.", "Some polarisation reaches 1 per μm at 3.68 eV, and at 4.02 eV all of them do, a spread of 0.34 eV. By axis, it is first reached at 3.70 eV along a, 3.93 eV along b and 3.68 eV along c. In between, the strongest absorption falls back to 1.8 per μm, at 3.88 eV.", "Up to 11 eV, the mean ε₂, smoothed by 0.1 eV, has peaks of 2.7 at 4.2 eV, 1.9 at 5.4 eV, 1.6 at 6.8 eV and 0.29 at 8.0 eV.", "The shift exceeds the gap that it corrects, so the strength of the absorption near the edge is uncertain. Where that absorption is strong, the index is uncertain too, even at long wavelengths. In a magnet one shift for all transitions is crude, and those within an ion's own shell, which colour many such crystals, are missing.", "The remaining notes are on the crystal's structure and ground state.", "Without a U, the gap in r²SCAN of a compound with moments on an open d shell can be several times too narrow."]}, "run_times": {"this_property": ["HSE06 single point with band energies (18 atoms, 3×3×3 k-mesh, bands at 5 k-points, spin-polarised): 43 s on 16 vCPUs (Intel Xeon).", "r²SCAN single point with independent-particle optics (18 atoms, 144 k-points, 72-point k-mesh for the optics, 136 bands, k·p interpolation between the k-points, spin-polarised): 72 s on 16 vCPUs (Intel Xeon).", "r²SCAN single point with independent-particle optics (18 atoms, 144 k-points, 1 k-point for the optics, 27 empty bands, spin-polarised): 53 s on 16 vCPUs (Intel Xeon).", "Together these used 45 vCPU-minutes."]}}